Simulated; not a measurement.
{"material": "amorphous Y₀.₆Be₀.₄O₁.₃ on 4H-SiC", "family": "amorphous insulators on GaN and silicon carbide", "design": {"channel": "4H-SiC", "host": "Y", "guest": "Be", "share": 0.4, "nitrogen": 0}, "what": "one periodic stack of amorphous Y₀.₆Be₀.₄O₁.₃ and 4H-SiC(0001), with two interfaces", "formula": "Be19Y28C120H24O73Si120", "method": "Quenched from the melt with the learned potential PET-MAD, and partly relaxed in r²SCAN with the channel's inner planes held. The barriers use this stack's line-up, HSE06 edges for the channel, and dielectric-dependent PBE0 edges for the vibrating glass. The channel is two mirrored halves, whose backs are capped with hydrogen and face each other across a gap.", "check_against_measurements": {"summary": "Barriers for holes were compared with 18 photoemission values from three groups, mostly of simple oxides on GaN. A change of insulator within one group's values was 0.63 eV off, against 1.03 eV for predicting no change, but among the metal oxides alone it was hardly better than predicting no change. Barriers for electrons failed the same check (1.6 eV off, no better than no change), and oxynitrides, the interface's own dipole and the other properties are unchecked.", "properties": {"barrier for holes": {"bar": "missed, with an error in a change of 0.63 eV, where 0.5 was allowed and predicting no change gives 1.03", "least_change_taken_as_resolved": "0.65 eV"}}, "failed": {"barrier for electrons": "an error in a change of 1.63 eV, against a bar of 0.50 and 1.60 for predicting no change"}}, "known_limit": "Against 12 measured cases on GaN and SiC, ten of this method's conduction edges were within about 0.8 eV, as often high as low. MgO's was about 3 eV too low, and that of an oxide of Al and Ti 1.5 eV too high. So a change in the barrier for electrons between insulators was no better than predicting none.", "caveats": ["By our own rule, a cell is partly crystallised if its cations' strongest Bragg peak is over half a perfect crystal's. Glassy ones have 0.15 to 0.4 of it, and some lie between.", "The hybrid's gaps of these glasses can miss those of real films by about 2 eV either way. Silica's is 9.9 eV against a measured 8.9 (Afanas'ev and Stesmans, 2000), and MgO's barriers on GaN are 2.3 eV for holes and 0.1 for electrons, against a measured 1.2 and 2.8 (Supardan and colleagues, 2019)."], "quench_ps": 13.8, "partly_crystallised": false, "strongest_bragg_peak_of_the_cations": 0.192, "barriers_ev": {"electrons": 0.844, "holes": 2.365}, "r2scan_gap_at_one_k_point_ev": 2.761, "largest_force_left_ev_angstrom": 0.248, "structure_from_learned_potential": {"lattice_angstrom": [[9.228, 5.328, 0.0], [-9.228, 5.328, 0.0], [0.0, 0.0, 45.384]], "sites_fractional": [["Si", 0.0027, 0.4998, 0.6031], ["Si", 0.1693, 0.8312, 0.6052], ["Si", 0.9972, 0.9981, 0.6058], ["Si", 0.166, 0.3351, 0.6034], ["Si", 0.3335, 0.6632, 0.6004], ["Si", 0.335, 0.1675, 0.6045], ["Si", 0.5004, 0.4989, 0.6029], ["Si", 0.6631, 0.8276, 0.6035], ["Si", 0.5053, 0.0008, 0.6053], ["Si", 0.6678, 0.3311, 0.6061], ["Si", 0.8331, 0.6658, 0.6061], ["Si", 0.835, 0.1669, 0.6023], ["C", 0.1675, 0.6668, 0.5893], ["C", 0.3356, 0.9995, 0.5914], ["C", 0.165, 0.1657, 0.5915], ["C", 0.3334, 0.4961, 0.5887], ["C", 0.5001, 0.8329, 0.5896], ["C", 0.5026, 0.3328, 0.5908], ["C", 0.6683, 0.6645, 0.5899], ["C", 0.8315, 0.9964, 0.5907], ["C", 0.6678, 0.1672, 0.5904], ["C", 0.8337, 0.4992, 0.5917], ["C", 0.0012, 0.8327, 0.5919], ["C", 0.0009, 0.3335, 0.5888], ["Si", 0.1665, 0.6671, 0.5479], ["Si", 0.3336, 0.9997, 0.5491], ["Si", 0.166, 0.1662, 0.5489], ["Si", 0.3331, 0.4987, 0.5476], ["Si", 0.5003, 0.8339, 0.5481], ["Si", 0.5008, 0.3332, 0.5487], ["Si", 0.6674, 0.6663, 0.5484], ["Si", 0.8331, 0.999, 0.5486], ["Si", 0.6664, 0.167, 0.5486], ["Si", 0.8329, 0.4998, 0.5491], ["Si", 0.0001, 0.8333, 0.5493], ["Si", 0.0002, 0.3335, 0.5478], ["C", 0.1667, 0.5, 0.5346], ["C", 0.3333, 0.8333, 0.5346], ["C", 0.1667, 1.0, 0.5346], ["C", 0.3333, 0.3333, 0.5346], ["C", 0.5, 0.6667, 0.5346], ["C", 0.5, 0.1667, 0.5346], ["C", 0.6667, 0.5, 0.5346], ["C", 0.8333, 0.8333, 0.5346], ["C", 0.6667, 1.0, 0.5346], ["C", 0.8333, 0.3333, 0.5346], ["C", 0.0, 0.6667, 0.5346], ["C", 0.0, 0.1667, 0.5346], ["Si", 0.1667, 0.5, 0.4929], ["Si", 0.3333, 0.8333, 0.4929], ["Si", 0.1667, 1.0, 0.4929], ["Si", 0.3333, 0.3333, 0.4929], ["Si", 0.5, 0.6667, 0.4929], ["Si", 0.5, 0.1667, 0.4929], ["Si", 0.6667, 0.5, 0.4929], ["Si", 0.8333, 0.8333, 0.4929], ["Si", 0.6667, 1.0, 0.4929], ["Si", 0.8333, 0.3333, 0.4929], ["Si", 0.0, 0.6667, 0.4929], ["Si", 0.0, 0.1667, 0.4929], ["C", 0.1667, 0.6667, 0.479], ["C", 0.3333, 0.0, 0.479], ["C", 0.1667, 0.1667, 0.479], ["C", 0.3333, 0.5, 0.479], ["C", 0.5, 0.8333, 0.479], ["C", 0.5, 0.3333, 0.479], ["C", 0.6667, 0.6667, 0.479], ["C", 0.8333, 0.0, 0.479], ["C", 0.6667, 0.1667, 0.479], ["C", 0.8333, 0.5, 0.479], ["C", 0.0, 0.8333, 0.479], ["C", 0.0, 0.3333, 0.479], ["Si", 0.1667, 0.6667, 0.4374], ["Si", 0.3333, 0.0, 0.4374], ["Si", 0.1667, 0.1667, 0.4374], ["Si", 0.3333, 0.5, 0.4374], ["Si", 0.5, 0.8333, 0.4374], ["Si", 0.5, 0.3333, 0.4374], ["Si", 0.6667, 0.6667, 0.4374], ["Si", 0.8333, 0.0, 0.4374], ["Si", 0.6667, 0.1667, 0.4374], ["Si", 0.8333, 0.5, 0.4374], ["Si", 0.0, 0.8333, 0.4374], ["Si", 0.0, 0.3333, 0.4374], ["C", 1.0, 0.5, 0.4236], ["C", 0.1667, 0.8333, 0.4236], ["C", 0.0, 0.0, 0.4236], ["C", 0.1667, 0.3333, 0.4236], ["C", 0.3333, 0.6667, 0.4236], ["C", 0.3333, 0.1667, 0.4236], ["C", 0.5, 0.5, 0.4236], ["C", 0.6667, 0.8333, 0.4236], ["C", 0.5, 1.0, 0.4236], ["C", 0.6667, 0.3333, 0.4236], ["C", 0.8333, 0.6667, 0.4236], ["C", 0.8333, 0.1667, 0.4236], ["Si", 1.0, 0.5, 0.3819], ["Si", 0.1667, 0.8333, 0.3819], ["Si", 0.0, 0.0, 0.3819], ["Si", 0.1667, 0.3333, 0.3819], ["Si", 0.3333, 0.6667, 0.3819], ["Si", 0.3333, 0.1667, 0.3819], ["Si", 0.5, 0.5, 0.3819], ["Si", 0.6667, 0.8333, 0.3819], ["Si", 0.5, 1.0, 0.3819], ["Si", 0.6667, 0.3333, 0.3819], ["Si", 0.8333, 0.6667, 0.3819], ["Si", 0.8333, 0.1667, 0.3819], ["C", 0.1667, 0.6667, 0.368], ["C", 0.3333, 0.0, 0.368], ["C", 0.1667, 0.1667, 0.368], ["C", 0.3333, 0.5, 0.368], ["C", 0.5, 0.8333, 0.368], ["C", 0.5, 0.3333, 0.368], ["C", 0.6667, 0.6667, 0.368], ["C", 0.8333, 0.0, 0.368], ["C", 0.6667, 0.1667, 0.368], ["C", 0.8333, 0.5, 0.368], ["C", 0.0, 0.8333, 0.368], ["C", 0.0, 0.3333, 0.368], ["H", 0.1667, 0.6667, 0.3444], ["H", 0.3333, 0.0, 0.3444], ["H", 0.1667, 0.1667, 0.3444], ["H", 0.3333, 0.5, 0.3444], ["H", 0.5, 0.8333, 0.3444], ["H", 0.5, 0.3333, 0.3444], ["H", 0.6667, 0.6667, 0.3444], ["H", 0.8333, 0.0, 0.3444], ["H", 0.6667, 0.1667, 0.3444], ["H", 0.8333, 0.5, 0.3444], ["H", 0.0, 0.8333, 0.3444], ["H", 0.0, 0.3333, 0.3444], ["Si", 0.0018, 0.508, 0.9983], ["Si", 0.1676, 0.8395, 0.9991], ["Si", 0.0012, 0.0037, 0.0011], ["Si", 0.1702, 0.3397, 0.0006], ["Si", 0.3339, 0.6689, 0.9986], ["Si", 0.3297, 0.1664, 0.9987], ["Si", 0.4969, 0.5012, 0.0004], ["Si", 0.666, 0.8351, 0.997], ["Si", 0.5046, 0.0065, 0.9995], ["Si", 0.6671, 0.3383, 0.0005], ["Si", 0.8377, 0.6718, 0.0003], ["Si", 0.8402, 0.1685, 0.9993], ["C", 0.1687, 0.6718, 0.0124], ["C", 0.3351, 0.0026, 0.0132], ["C", 0.167, 0.1717, 0.0144], ["C", 0.3344, 0.5051, 0.0143], ["C", 0.5002, 0.8355, 0.0125], ["C", 0.4978, 0.3342, 0.0133], ["C", 0.6675, 0.6685, 0.0124], ["C", 0.8321, 0.9996, 0.0134], ["C", 0.6722, 0.1719, 0.0131], ["C", 0.8354, 0.504, 0.0138], ["C", 0.0019, 0.8369, 0.0144], ["C", 0.0025, 0.34, 0.0128], ["Si", 0.1673, 0.6678, 0.0549], ["Si", 0.3334, 0.0001, 0.055], ["Si", 0.167, 0.1677, 0.0556], ["Si", 0.3335, 0.501, 0.0557], ["Si", 0.4999, 0.8335, 0.0547], ["Si", 0.4991, 0.3331, 0.0552], ["Si", 0.6669, 0.6673, 0.0549], ["Si", 0.8325, 0.9995, 0.0551], ["Si", 0.6678, 0.1674, 0.0551], ["Si", 0.834, 0.5006, 0.0554], ["Si", 0.0005, 0.8338, 0.0557], ["Si", 0.0002, 0.3347, 0.0551], ["C", 0.1667, 0.5, 0.0692], ["C", 0.3333, 0.8333, 0.0692], ["C", 0.1667, 1.0, 0.0692], ["C", 0.3333, 0.3333, 0.0692], ["C", 0.5, 0.6667, 0.0692], ["C", 0.5, 0.1667, 0.0692], ["C", 0.6667, 0.5, 0.0692], ["C", 0.8333, 0.8333, 0.0692], ["C", 0.6667, 1.0, 0.0692], ["C", 0.8333, 0.3333, 0.0692], ["C", 0.0, 0.6667, 0.0692], ["C", 0.0, 0.1667, 0.0692], ["Si", 0.1667, 0.5, 0.111], ["Si", 0.3333, 0.8333, 0.111], ["Si", 0.1667, 1.0, 0.111], ["Si", 0.3333, 0.3333, 0.111], ["Si", 0.5, 0.6667, 0.111], ["Si", 0.5, 0.1667, 0.111], ["Si", 0.6667, 0.5, 0.111], ["Si", 0.8333, 0.8333, 0.111], ["Si", 0.6667, 1.0, 0.111], ["Si", 0.8333, 0.3333, 0.111], ["Si", 0.0, 0.6667, 0.111], ["Si", 0.0, 0.1667, 0.111], ["C", 0.1667, 0.6667, 0.1249], ["C", 0.3333, 0.0, 0.1249], ["C", 0.1667, 0.1667, 0.1249], ["C", 0.3333, 0.5, 0.1249], ["C", 0.5, 0.8333, 0.1249], ["C", 0.5, 0.3333, 0.1249], ["C", 0.6667, 0.6667, 0.1249], ["C", 0.8333, 0.0, 0.1249], ["C", 0.6667, 0.1667, 0.1249], ["C", 0.8333, 0.5, 0.1249], ["C", 0.0, 0.8333, 0.1249], ["C", 0.0, 0.3333, 0.1249], ["Si", 0.1667, 0.6667, 0.1664], ["Si", 0.3333, 0.0, 0.1664], ["Si", 0.1667, 0.1667, 0.1664], ["Si", 0.3333, 0.5, 0.1664], ["Si", 0.5, 0.8333, 0.1664], ["Si", 0.5, 0.3333, 0.1664], ["Si", 0.6667, 0.6667, 0.1664], ["Si", 0.8333, 0.0, 0.1664], ["Si", 0.6667, 0.1667, 0.1664], ["Si", 0.8333, 0.5, 0.1664], ["Si", 0.0, 0.8333, 0.1664], ["Si", 0.0, 0.3333, 0.1664], ["C", 1.0, 0.5, 0.1802], ["C", 0.1667, 0.8333, 0.1802], ["C", 0.0, 0.0, 0.1802], ["C", 0.1667, 0.3333, 0.1802], ["C", 0.3333, 0.6667, 0.1802], ["C", 0.3333, 0.1667, 0.1802], ["C", 0.5, 0.5, 0.1802], ["C", 0.6667, 0.8333, 0.1802], ["C", 0.5, 1.0, 0.1802], ["C", 0.6667, 0.3333, 0.1802], ["C", 0.8333, 0.6667, 0.1802], ["C", 0.8333, 0.1667, 0.1802], ["Si", 1.0, 0.5, 0.2219], ["Si", 0.1667, 0.8333, 0.2219], ["Si", 0.0, 0.0, 0.2219], ["Si", 0.1667, 0.3333, 0.2219], ["Si", 0.3333, 0.6667, 0.2219], ["Si", 0.3333, 0.1667, 0.2219], ["Si", 0.5, 0.5, 0.2219], ["Si", 0.6667, 0.8333, 0.2219], ["Si", 0.5, 1.0, 0.2219], ["Si", 0.6667, 0.3333, 0.2219], ["Si", 0.8333, 0.6667, 0.2219], ["Si", 0.8333, 0.1667, 0.2219], ["C", 0.1667, 0.6667, 0.2358], ["C", 0.3333, 0.0, 0.2358], ["C", 0.1667, 0.1667, 0.2358], ["C", 0.3333, 0.5, 0.2358], ["C", 0.5, 0.8333, 0.2358], ["C", 0.5, 0.3333, 0.2358], ["C", 0.6667, 0.6667, 0.2358], ["C", 0.8333, 0.0, 0.2358], ["C", 0.6667, 0.1667, 0.2358], ["C", 0.8333, 0.5, 0.2358], ["C", 0.0, 0.8333, 0.2358], ["C", 0.0, 0.3333, 0.2358], ["H", 0.1667, 0.6667, 0.2594], ["H", 0.3333, 0.0, 0.2594], ["H", 0.1667, 0.1667, 0.2594], ["H", 0.3333, 0.5, 0.2594], ["H", 0.5, 0.8333, 0.2594], ["H", 0.5, 0.3333, 0.2594], ["H", 0.6667, 0.6667, 0.2594], ["H", 0.8333, 0.0, 0.2594], ["H", 0.6667, 0.1667, 0.2594], ["H", 0.8333, 0.5, 0.2594], ["H", 0.0, 0.8333, 0.2594], ["H", 0.0, 0.3333, 0.2594], ["Y", 0.888, 0.8715, 0.8185], ["Be", 0.9331, 0.3437, 0.8782], ["Be", 0.7525, 0.7537, 0.764], ["O", 0.3028, 0.1441, 0.9637], ["O", 0.0155, 0.0091, 0.9653], ["Be", 0.3407, 0.5908, 0.7046], ["Y", 0.2889, 0.205, 0.8239], ["O", 0.3167, 0.4906, 0.9148], ["Be", 0.9178, 0.1277, 0.7116], ["O", 0.3084, 0.7732, 0.9025], ["O", 0.0751, 0.6177, 0.7447], ["O", 0.2608, 0.4123, 0.7174], ["O", 0.7644, 0.7794, 0.7261], ["O", 0.8874, 0.7442, 0.7775], ["Y", 0.9428, 0.1797, 0.7871], ["O", 0.0069, 0.5354, 0.9619], ["O", 0.9962, 0.8183, 0.6943], ["O", 0.6405, 0.7988, 0.6393], ["O", 0.0581, 0.1003, 0.7151], ["O", 0.9444, 0.3745, 0.8071], ["O", 0.5212, 0.021, 0.9637], ["Y", 0.0534, 0.9372, 0.7469], ["O", 0.2884, 0.0152, 0.7446], ["O", 0.123, 0.6951, 0.8039], ["O", 0.8517, 0.1779, 0.6381], ["O", 0.7999, 0.2547, 0.8571], ["O", 0.6649, 0.3254, 0.6428], ["Y", 0.2856, 0.7851, 0.7659], ["O", 0.5107, 0.3704, 0.8466], ["Y", 0.6225, 0.4943, 0.8066], ["O", 0.0183, 0.4942, 0.8629], ["Be", 0.9992, 0.2454, 0.6546], ["Y", 0.6247, 0.8884, 0.7375], ["O", 0.8325, 0.6672, 0.6426], ["Y", 0.3699, 0.8192, 0.6699], ["O", 0.6521, 0.4961, 0.7072], ["Y", 0.1407, 0.555, 0.9212], ["Y", 0.493, 0.1587, 0.7694], ["O", 0.3861, 0.696, 0.7332], ["Be", 0.8833, 0.4023, 0.8359], ["O", 0.558, 0.0318, 0.8395], ["Y", 0.6638, 0.5254, 0.9369], ["O", 0.8035, 0.0292, 0.8284], ["O", 0.1515, 0.3509, 0.6401], ["Be", 0.6939, 0.3767, 0.7238], ["O", 0.5967, 0.0672, 0.9055], ["Be", 0.3395, 0.4956, 0.9494], ["O", 0.0075, 0.6809, 0.9135], ["O", 0.9654, 0.3111, 0.9091], ["O", 0.1889, 0.5804, 0.6852], ["Be", 0.341, 0.7643, 0.8694], ["O", 0.841, 0.4096, 0.7022], ["O", 0.1751, 0.8235, 0.6418], ["Be", 0.7261, 0.101, 0.843], ["Be", 0.1727, 0.515, 0.6525], ["Be", 0.2106, 0.2471, 0.7115], ["O", 0.3309, 0.6521, 0.9615], ["Be", 0.6668, 0.6096, 0.7288], ["O", 0.332, 0.6427, 0.6366], ["Y", 0.0529, 0.1806, 0.9334], ["O", 0.6555, 0.8311, 0.9612], ["O", 0.3363, 0.9679, 0.6919], ["O", 0.3221, 0.2069, 0.7], ["O", 0.3415, 0.0841, 0.8623], ["O", 0.8909, 0.1898, 0.7416], ["Be", 0.0011, 0.6927, 0.9491], ["Y", 0.5073, 0.8655, 0.9329], ["Y", 0.5622, 0.8347, 0.8155], ["O", 0.7524, 0.0037, 0.697], ["O", 0.5224, 0.0002, 0.6412], ["Y", 0.1825, 0.9002, 0.8905], ["O", 0.0608, 0.052, 0.7919], ["Y", 0.8022, 0.8365, 0.6766], ["O", 0.0177, 0.8056, 0.8499], ["O", 0.6666, 0.3499, 0.9645], ["O", 0.5636, 0.2069, 0.7131], ["Y", 0.9202, 0.5448, 0.7804], ["O", 0.4807, 0.6746, 0.6842], ["O", 0.1573, 0.3703, 0.7814], ["O", 0.1856, 0.3591, 0.9639], ["O", 0.9893, 0.998, 0.6425], ["O", 0.3514, 0.0409, 0.8062], ["O", 0.2453, 0.3686, 0.8454], ["Y", 0.0424, 0.4172, 0.7235], ["Y", 0.9594, 0.6142, 0.6752], ["Y", 0.1742, 0.0083, 0.6712], ["O", 0.666, 0.6154, 0.8943], ["Y", 0.1852, 0.5107, 0.8229], ["O", 0.4796, 0.4986, 0.9638], ["Be", 0.3836, 0.994, 0.8365], ["O", 0.7422, 0.8857, 0.7773], ["O", 0.8524, 0.6723, 0.9637], ["Y", 0.3653, 0.491, 0.7622], ["Y", 0.5064, 0.3559, 0.6719], ["O", 0.7057, 0.3825, 0.7604], ["O", 0.8627, 0.1703, 0.9633], ["O", 0.6619, 0.6961, 0.8268], ["O", 0.9713, 0.2546, 0.6867], ["Be", 0.4945, 0.6506, 0.6513], ["Be", 0.3835, 0.0968, 0.7133], ["O", 0.274, 0.8298, 0.8488], ["Y", 0.8461, 0.5944, 0.8753], ["O", 0.3698, 0.6609, 0.7927], ["Be", 0.1293, 0.7735, 0.8322], ["O", 0.808, 0.4969, 0.829], ["O", 0.5224, 0.9626, 0.7691], ["Y", 0.737, 0.2345, 0.935], ["O", 0.4106, 0.6881, 0.8545], ["O", 0.7157, 0.3898, 0.9037], ["O", 0.1359, 0.0375, 0.9169], ["O", 0.0251, 0.5076, 0.6391], ["O", 0.4941, 0.508, 0.6393], ["O", 0.3385, 0.1767, 0.6403], ["Be", 0.1605, 0.0087, 0.951], ["O", 0.1459, 0.8418, 0.9623], ["Y", 0.5722, 0.2139, 0.8718], ["Y", 0.4439, 0.5168, 0.8724], ["Y", 0.7274, 0.1927, 0.6775], ["O", 0.6068, 0.5992, 0.761], ["O", 0.4195, 0.325, 0.7856]]}, "structure_after_r2scan": {"lattice_angstrom": [[9.228, 5.328, 0.0], [-9.228, 5.328, 0.0], [0.0, 0.0, 45.384]], "sites_fractional": [["Si", 0.0014, 0.4984, 0.6033], ["Si", 0.1692, 0.8297, 0.6047], ["Si", 0.9948, 0.9955, 0.6057], ["Si", 0.1642, 0.3327, 0.6035], ["Si", 0.3322, 0.6609, 0.6005], ["Si", 0.3335, 0.1654, 0.6044], ["Si", 0.4985, 0.4962, 0.6028], ["Si", 0.6603, 0.8251, 0.6033], ["Si", 0.5036, 0.9987, 0.6058], ["Si", 0.6672, 0.3303, 0.6064], ["Si", 0.8305, 0.6638, 0.6054], ["Si", 0.8341, 0.1655, 0.6027], ["C", 0.1664, 0.6644, 0.5892], ["C", 0.3352, 0.9987, 0.5912], ["C", 0.1637, 0.1639, 0.5915], ["C", 0.332, 0.4943, 0.5887], ["C", 0.4982, 0.8314, 0.5897], ["C", 0.5015, 0.3309, 0.5909], ["C", 0.6659, 0.6627, 0.5896], ["C", 0.8295, 0.9949, 0.5907], ["C", 0.6668, 0.1657, 0.5909], ["C", 0.8327, 0.4977, 0.5916], ["C", 0.0, 0.831, 0.5917], ["C", 0.9995, 0.3321, 0.5889], ["Si", 0.1664, 0.6666, 0.548], ["Si", 0.3339, 0.9997, 0.5491], ["Si", 0.1657, 0.1659, 0.549], ["Si", 0.3328, 0.4983, 0.5476], ["Si", 0.4998, 0.8337, 0.5482], ["Si", 0.5008, 0.3329, 0.5488], ["Si", 0.6669, 0.6659, 0.5483], ["Si", 0.8326, 0.9986, 0.5487], ["Si", 0.6662, 0.1667, 0.5489], ["Si", 0.8328, 0.4993, 0.5491], ["Si", 0.0, 0.833, 0.5492], ["Si", 1.0, 0.3333, 0.5479], ["C", 0.1667, 0.5, 0.5346], ["C", 0.3333, 0.8333, 0.5346], ["C", 0.1667, 1.0, 0.5346], ["C", 0.3333, 0.3333, 0.5346], ["C", 0.5, 0.6667, 0.5346], ["C", 0.5, 0.1667, 0.5346], ["C", 0.6667, 0.5, 0.5346], ["C", 0.8333, 0.8333, 0.5346], ["C", 0.6667, 1.0, 0.5346], ["C", 0.8333, 0.3333, 0.5346], ["C", 0.0, 0.6667, 0.5346], ["C", 0.0, 0.1667, 0.5346], ["Si", 0.1667, 0.5, 0.4929], ["Si", 0.3333, 0.8333, 0.4929], ["Si", 0.1667, 1.0, 0.4929], ["Si", 0.3333, 0.3333, 0.4929], ["Si", 0.5, 0.6667, 0.4929], ["Si", 0.5, 0.1667, 0.4929], ["Si", 0.6667, 0.5, 0.4929], ["Si", 0.8333, 0.8333, 0.4929], ["Si", 0.6667, 1.0, 0.4929], ["Si", 0.8333, 0.3333, 0.4929], ["Si", 0.0, 0.6667, 0.4929], ["Si", 0.0, 0.1667, 0.4929], ["C", 0.1667, 0.6667, 0.479], ["C", 0.3333, 0.0, 0.479], ["C", 0.1667, 0.1667, 0.479], ["C", 0.3333, 0.5, 0.479], ["C", 0.5, 0.8333, 0.479], ["C", 0.5, 0.3333, 0.479], ["C", 0.6667, 0.6667, 0.479], ["C", 0.8333, 0.0, 0.479], ["C", 0.6667, 0.1667, 0.479], ["C", 0.8333, 0.5, 0.479], ["C", 0.0, 0.8333, 0.479], ["C", 0.0, 0.3333, 0.479], ["Si", 0.1667, 0.6667, 0.4374], ["Si", 0.3333, 0.0, 0.4374], ["Si", 0.1667, 0.1667, 0.4374], ["Si", 0.3333, 0.5, 0.4374], ["Si", 0.5, 0.8333, 0.4374], ["Si", 0.5, 0.3333, 0.4374], ["Si", 0.6667, 0.6667, 0.4374], ["Si", 0.8333, 0.0, 0.4374], ["Si", 0.6667, 0.1667, 0.4374], ["Si", 0.8333, 0.5, 0.4374], ["Si", 0.0, 0.8333, 0.4374], ["Si", 0.0, 0.3333, 0.4374], ["C", 1.0, 0.5, 0.4236], ["C", 0.1667, 0.8333, 0.4236], ["C", 0.0, 0.0, 0.4236], ["C", 0.1667, 0.3333, 0.4236], ["C", 0.3333, 0.6667, 0.4236], ["C", 0.3333, 0.1667, 0.4236], ["C", 0.5, 0.5, 0.4236], ["C", 0.6667, 0.8333, 0.4236], ["C", 0.5, 1.0, 0.4236], ["C", 0.6667, 0.3333, 0.4236], ["C", 0.8333, 0.6667, 0.4236], ["C", 0.8333, 0.1667, 0.4236], ["Si", 1.0, 0.5, 0.3819], ["Si", 0.1667, 0.8333, 0.3819], ["Si", 0.0, 0.0, 0.3819], ["Si", 0.1667, 0.3333, 0.3819], ["Si", 0.3333, 0.6667, 0.3819], ["Si", 0.3333, 0.1667, 0.3819], ["Si", 0.5, 0.5, 0.3819], ["Si", 0.6667, 0.8333, 0.3819], ["Si", 0.5, 1.0, 0.3819], ["Si", 0.6667, 0.3333, 0.3819], ["Si", 0.8333, 0.6667, 0.3819], ["Si", 0.8333, 0.1667, 0.3819], ["C", 0.1667, 0.6667, 0.368], ["C", 0.3333, 0.0, 0.368], ["C", 0.1667, 0.1667, 0.368], ["C", 0.3333, 0.5, 0.368], ["C", 0.5, 0.8333, 0.368], ["C", 0.5, 0.3333, 0.368], ["C", 0.6667, 0.6667, 0.368], ["C", 0.8333, 0.0, 0.368], ["C", 0.6667, 0.1667, 0.368], ["C", 0.8333, 0.5, 0.368], ["C", 0.0, 0.8333, 0.368], ["C", 0.0, 0.3333, 0.368], ["H", 0.1667, 0.6667, 0.3444], ["H", 0.3333, 0.0, 0.3444], ["H", 0.1667, 0.1667, 0.3444], ["H", 0.3333, 0.5, 0.3444], ["H", 0.5, 0.8333, 0.3444], ["H", 0.5, 0.3333, 0.3444], ["H", 0.6667, 0.6667, 0.3444], ["H", 0.8333, 0.0, 0.3444], ["H", 0.6667, 0.1667, 0.3444], ["H", 0.8333, 0.5, 0.3444], ["H", 0.0, 0.8333, 0.3444], ["H", 0.0, 0.3333, 0.3444], ["Si", 0.0007, 0.5069, 0.9988], ["Si", 0.166, 0.838, 0.9993], ["Si", 0.9999, 0.0022, 0.0016], ["Si", 0.1695, 0.3389, 0.0005], ["Si", 0.3326, 0.6675, 0.9989], ["Si", 0.3286, 0.1649, 0.9988], ["Si", 0.496, 0.5, 0.0004], ["Si", 0.6652, 0.834, 0.9974], ["Si", 0.5035, 0.0055, 0.9997], ["Si", 0.6661, 0.3378, 0.0008], ["Si", 0.8365, 0.6708, 0.0008], ["Si", 0.8392, 0.1675, 0.9999], ["C", 0.1679, 0.6709, 0.0126], ["C", 0.3342, 0.0015, 0.0132], ["C", 0.1665, 0.171, 0.0144], ["C", 0.3336, 0.5039, 0.0143], ["C", 0.4993, 0.8347, 0.0126], ["C", 0.4965, 0.3331, 0.0133], ["C", 0.6664, 0.6676, 0.0125], ["C", 0.8313, 0.9987, 0.0137], ["C", 0.6713, 0.1713, 0.0132], ["C", 0.8345, 0.5031, 0.0141], ["C", 0.0011, 0.836, 0.0147], ["C", 0.002, 0.3391, 0.0128], ["Si", 0.1671, 0.6677, 0.0549], ["Si", 0.3332, 0.9997, 0.055], ["Si", 0.1669, 0.1678, 0.0555], ["Si", 0.3333, 0.5007, 0.0557], ["Si", 0.4996, 0.8332, 0.0547], ["Si", 0.4987, 0.3328, 0.0552], ["Si", 0.6666, 0.667, 0.0549], ["Si", 0.8323, 0.9992, 0.0552], ["Si", 0.6677, 0.1674, 0.0551], ["Si", 0.8338, 0.5004, 0.0555], ["Si", 0.0003, 0.8336, 0.0558], ["Si", 0.0002, 0.3346, 0.055], ["C", 0.1667, 0.5, 0.0692], ["C", 0.3333, 0.8333, 0.0692], ["C", 0.1667, 1.0, 0.0692], ["C", 0.3333, 0.3333, 0.0692], ["C", 0.5, 0.6667, 0.0692], ["C", 0.5, 0.1667, 0.0692], ["C", 0.6667, 0.5, 0.0692], ["C", 0.8333, 0.8333, 0.0692], ["C", 0.6667, 1.0, 0.0692], ["C", 0.8333, 0.3333, 0.0692], ["C", 0.0, 0.6667, 0.0692], ["C", 0.0, 0.1667, 0.0692], ["Si", 0.1667, 0.5, 0.111], ["Si", 0.3333, 0.8333, 0.111], ["Si", 0.1667, 1.0, 0.111], ["Si", 0.3333, 0.3333, 0.111], ["Si", 0.5, 0.6667, 0.111], ["Si", 0.5, 0.1667, 0.111], ["Si", 0.6667, 0.5, 0.111], ["Si", 0.8333, 0.8333, 0.111], ["Si", 0.6667, 1.0, 0.111], ["Si", 0.8333, 0.3333, 0.111], ["Si", 0.0, 0.6667, 0.111], ["Si", 0.0, 0.1667, 0.111], ["C", 0.1667, 0.6667, 0.1249], ["C", 0.3333, 0.0, 0.1249], ["C", 0.1667, 0.1667, 0.1249], ["C", 0.3333, 0.5, 0.1249], ["C", 0.5, 0.8333, 0.1249], ["C", 0.5, 0.3333, 0.1249], ["C", 0.6667, 0.6667, 0.1249], ["C", 0.8333, 0.0, 0.1249], ["C", 0.6667, 0.1667, 0.1249], ["C", 0.8333, 0.5, 0.1249], ["C", 0.0, 0.8333, 0.1249], ["C", 0.0, 0.3333, 0.1249], ["Si", 0.1667, 0.6667, 0.1664], ["Si", 0.3333, 0.0, 0.1664], ["Si", 0.1667, 0.1667, 0.1664], ["Si", 0.3333, 0.5, 0.1664], ["Si", 0.5, 0.8333, 0.1664], ["Si", 0.5, 0.3333, 0.1664], ["Si", 0.6667, 0.6667, 0.1664], ["Si", 0.8333, 0.0, 0.1664], ["Si", 0.6667, 0.1667, 0.1664], ["Si", 0.8333, 0.5, 0.1664], ["Si", 0.0, 0.8333, 0.1664], ["Si", 0.0, 0.3333, 0.1664], ["C", 1.0, 0.5, 0.1802], ["C", 0.1667, 0.8333, 0.1802], ["C", 0.0, 0.0, 0.1802], ["C", 0.1667, 0.3333, 0.1802], ["C", 0.3333, 0.6667, 0.1802], ["C", 0.3333, 0.1667, 0.1802], ["C", 0.5, 0.5, 0.1802], ["C", 0.6667, 0.8333, 0.1802], ["C", 0.5, 1.0, 0.1802], ["C", 0.6667, 0.3333, 0.1802], ["C", 0.8333, 0.6667, 0.1802], ["C", 0.8333, 0.1667, 0.1802], ["Si", 1.0, 0.5, 0.2219], ["Si", 0.1667, 0.8333, 0.2219], ["Si", 0.0, 0.0, 0.2219], ["Si", 0.1667, 0.3333, 0.2219], ["Si", 0.3333, 0.6667, 0.2219], ["Si", 0.3333, 0.1667, 0.2219], ["Si", 0.5, 0.5, 0.2219], ["Si", 0.6667, 0.8333, 0.2219], ["Si", 0.5, 1.0, 0.2219], ["Si", 0.6667, 0.3333, 0.2219], ["Si", 0.8333, 0.6667, 0.2219], ["Si", 0.8333, 0.1667, 0.2219], ["C", 0.1667, 0.6667, 0.2358], ["C", 0.3333, 0.0, 0.2358], ["C", 0.1667, 0.1667, 0.2358], ["C", 0.3333, 0.5, 0.2358], ["C", 0.5, 0.8333, 0.2358], ["C", 0.5, 0.3333, 0.2358], ["C", 0.6667, 0.6667, 0.2358], ["C", 0.8333, 0.0, 0.2358], ["C", 0.6667, 0.1667, 0.2358], ["C", 0.8333, 0.5, 0.2358], ["C", 0.0, 0.8333, 0.2358], ["C", 0.0, 0.3333, 0.2358], ["H", 0.1667, 0.6667, 0.2594], ["H", 0.3333, 0.0, 0.2594], ["H", 0.1667, 0.1667, 0.2594], ["H", 0.3333, 0.5, 0.2594], ["H", 0.5, 0.8333, 0.2594], ["H", 0.5, 0.3333, 0.2594], ["H", 0.6667, 0.6667, 0.2594], ["H", 0.8333, 0.0, 0.2594], ["H", 0.6667, 0.1667, 0.2594], ["H", 0.8333, 0.5, 0.2594], ["H", 0.0, 0.8333, 0.2594], ["H", 0.0, 0.3333, 0.2594], ["Y", 0.8822, 0.8708, 0.8187], ["Be", 0.9241, 0.3387, 0.8796], ["Be", 0.7449, 0.7416, 0.7645], ["O", 0.3012, 0.1411, 0.9638], ["O", 0.0135, 0.0063, 0.9659], ["Be", 0.3423, 0.5768, 0.7043], ["Y", 0.2827, 0.199, 0.8267], ["O", 0.3217, 0.4971, 0.9144], ["Be", 0.9183, 0.1118, 0.7111], ["O", 0.3021, 0.7746, 0.9036], ["O", 0.0599, 0.6527, 0.7415], ["O", 0.267, 0.3971, 0.716], ["O", 0.7682, 0.7736, 0.727], ["O", 0.8779, 0.7313, 0.7785], ["Y", 0.9486, 0.1864, 0.7881], ["O", 0.0054, 0.5342, 0.9623], ["O", 0.9851, 0.7988, 0.6912], ["O", 0.6337, 0.7937, 0.639], ["O", 0.0534, 0.0772, 0.7137], ["O", 0.9551, 0.3759, 0.8101], ["O", 0.5206, 0.019, 0.9638], ["Y", 0.0327, 0.863, 0.738], ["O", 0.283, 0.999, 0.7447], ["O", 0.1186, 0.6959, 0.803], ["O", 0.8522, 0.1775, 0.6386], ["O", 0.793, 0.2507, 0.8579], ["O", 0.6678, 0.3283, 0.6435], ["Y", 0.2854, 0.7789, 0.7643], ["O", 0.5118, 0.3663, 0.8482], ["Y", 0.6166, 0.4878, 0.8065], ["O", 0.0101, 0.4915, 0.865], ["Be", 0.9989, 0.2396, 0.6554], ["Y", 0.6557, 0.9194, 0.7403], ["O", 0.8222, 0.6611, 0.6417], ["Y", 0.3666, 0.8096, 0.6703], ["O", 0.6641, 0.4947, 0.7059], ["Y", 0.1379, 0.5513, 0.9221], ["Y", 0.4782, 0.1501, 0.7701], ["O", 0.3663, 0.6726, 0.7332], ["Be", 0.8788, 0.396, 0.8369], ["O", 0.5475, 0.0251, 0.841], ["Y", 0.6645, 0.5257, 0.9373], ["O", 0.788, 0.0214, 0.8289], ["O", 0.1491, 0.3467, 0.6404], ["Be", 0.6912, 0.3621, 0.7242], ["O", 0.5958, 0.0608, 0.9061], ["Be", 0.3397, 0.4949, 0.9492], ["O", 0.9979, 0.6747, 0.914], ["O", 0.9619, 0.3077, 0.9101], ["O", 0.1916, 0.5678, 0.6852], ["Be", 0.343, 0.7728, 0.8711], ["O", 0.8362, 0.39, 0.7039], ["O", 0.1799, 0.8239, 0.6409], ["Be", 0.7159, 0.0957, 0.8441], ["Be", 0.1707, 0.5098, 0.6523], ["Be", 0.2058, 0.2276, 0.7115], ["O", 0.329, 0.6498, 0.9618], ["Be", 0.6629, 0.6016, 0.7283], ["O", 0.3298, 0.6377, 0.6367], ["Y", 0.0459, 0.1749, 0.9346], ["O", 0.6539, 0.8294, 0.9617], ["O", 0.3225, 0.9496, 0.6927], ["O", 0.3185, 0.1904, 0.6996], ["O", 0.3337, 0.0744, 0.8639], ["O", 0.8645, 0.1409, 0.7424], ["Be", 0.9972, 0.689, 0.9496], ["Y", 0.5036, 0.8598, 0.9337], ["Y", 0.5572, 0.8311, 0.8162], ["O", 0.7476, 0.9921, 0.6948], ["O", 0.5193, 0.9971, 0.6418], ["Y", 0.17, 0.8909, 0.8915], ["O", 0.0628, 0.079, 0.8042], ["Y", 0.7905, 0.8257, 0.6755], ["O", 0.0097, 0.7998, 0.8499], ["O", 0.6657, 0.3499, 0.9649], ["O", 0.558, 0.1954, 0.7128], ["Y", 0.9197, 0.5342, 0.7804], ["O", 0.4833, 0.6636, 0.6843], ["O", 0.1161, 0.393, 0.7667], ["O", 0.1845, 0.358, 0.9636], ["O", 0.9848, 0.993, 0.6423], ["O", 0.347, 0.0399, 0.8078], ["O", 0.2581, 0.3889, 0.8406], ["Y", 0.0532, 0.4197, 0.7223], ["Y", 0.9221, 0.5838, 0.6745], ["Y", 0.1701, 0.9981, 0.6694], ["O", 0.6675, 0.6162, 0.8947], ["Y", 0.1887, 0.5372, 0.8277], ["O", 0.4789, 0.497, 0.9638], ["Be", 0.3764, 0.9889, 0.8377], ["O", 0.7344, 0.8694, 0.7797], ["O", 0.8504, 0.671, 0.9643], ["Y", 0.3519, 0.483, 0.763], ["Y", 0.4995, 0.3483, 0.6722], ["O", 0.6999, 0.371, 0.7608], ["O", 0.8607, 0.1682, 0.9638], ["O", 0.6493, 0.683, 0.8291], ["O", 0.9724, 0.2443, 0.6881], ["Be", 0.4903, 0.6427, 0.651], ["Be", 0.3756, 0.0819, 0.7133], ["O", 0.2638, 0.8186, 0.8487], ["Y", 0.8385, 0.5866, 0.8748], ["O", 0.3626, 0.6544, 0.7938], ["Be", 0.1229, 0.7763, 0.8313], ["O", 0.8039, 0.4882, 0.8279], ["O", 0.5186, 0.9578, 0.7703], ["Y", 0.7304, 0.228, 0.9363], ["O", 0.4121, 0.6958, 0.8564], ["O", 0.71, 0.3841, 0.9044], ["O", 0.1303, 0.0332, 0.9173], ["O", 0.0216, 0.5048, 0.6396], ["O", 0.4909, 0.5015, 0.6393], ["O", 0.3368, 0.1728, 0.6403], ["Be", 0.1572, 0.0057, 0.9515], ["O", 0.1431, 0.8395, 0.9624], ["Y", 0.5646, 0.2063, 0.8736], ["Y", 0.4556, 0.5262, 0.8711], ["Y", 0.7214, 0.1793, 0.6773], ["O", 0.5981, 0.5872, 0.7601], ["O", 0.4061, 0.3199, 0.7864]]}, "definitions": "The barrier for holes is the channel's valence edge less the insulator's, and that for electrons is the insulator's conduction edge less the channel's. By our own rule, the glass's valence edge passes over one filled level for every 20 anions, which in oxides usually puts it 0.2 to 0.7 eV under the highest, and with nitrogen can put it further. Its conduction edge passes over up to as many empty levels that are spread over fewer than ten atoms.", "run_times": ["r²SCAN and HSE06 on the channel's crystal (8 atoms): 8 s on 16 vCPUs (Intel Xeon).", "melt, quench and vibrations of the glass with PET-MAD, 6 runs (115 atoms): 3,031 to 3,134 s each on 4 vCPUs (AMD EPYC).", "r²SCAN relaxation of the glass in the DFT code, 6 runs (115 atoms): 94 to 575 s each on 16 vCPUs (AMD EPYC, Intel Xeon).", "levels of the glass in the DFT code, once with HSE06 and twice with dielectric-dependent PBE0, 6 runs (115 atoms): 187 to 398 s each on 16 vCPUs (AMD EPYC, Intel Xeon).", "melt and quench of the insulator on the channel with PET-MAD, 10 runs (288 atoms): 1,292 to 1,453 s each on 16 vCPUs (AMD EPYC).", "r²SCAN relaxation of the stack in the DFT code, 10 runs (384 atoms): 133 to 909 s each on 16 vCPUs (AMD EPYC, Intel Xeon)."]}